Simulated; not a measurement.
{"formula": "Tl3YSb2Se6", "space_group": "C2/m", "property": "Mössbauer parameters", "of": {"nucleus": "121Sb"}, "method": {"name": "r²SCAN+rVV10", "program": "dft", "known_error": "In our tests its isomer shifts missed 16 measured ones by 0.5 mm/s on average, and its quadrupole couplings missed 83 measured ones of various elements, three of them Sb's, by 10% in the median."}, "notes": ["The parameters are for atoms at rest. Velocities are for the γ ray of 37.13 keV. The coupling is eQVzz, for the ground level's tabulated quadrupole moment Q of −543 mb (Stone, IAEA, INDC(NDS)-0833, 2021).", "The isomer shift is against InSb, from the density at the nucleus by a straight line that is fitted to the measured shifts of 16 sites. In our tests that line put InSb itself at +0.47 mm/s, and not at zero. How well it ranks similar crystals hasn't been tested.", "Spin–orbit coupling is left out, which can move the gradients at and beside Tl and Sb. In our tests it moved some heavy elements' by next to nothing, and Bi's in Bi₂Se₃ by over half.", "The remaining notes are on the crystal's structure and ground state.", "Without spin–orbit coupling, a narrow gap in r²SCAN+rVV10 of a compound of Sb, Te, Hg or Tl can be too wide as well as too narrow.", "With spin–orbit coupling a gap in r²SCAN+rVV10 is usually too narrow, so it needn't be nearer the real one than the gap without."], "values": {"sites": {"Sb": {"isomer_shift_mm_per_s": -7.85, "quadrupole_coupling_mm_per_s": 0.76, "Vzz_1e21_V_per_m2": -1.73, "asymmetry": 0.09, "Vzz_axis": "at 56° to its shortest bond (to Se)"}}}, "structure": {"cell": {"a": 7.208, "b": 12.486, "c": 7.943, "beta": 107.59}, "sites": [["Tl", "2a", 0, 0, 0], ["Tl", "4g", 0, 0.3348, 0], ["Y", "2d", 0, 0.5, 0.5], ["Sb", "4h", 0, 0.1666, 0.5], ["Se", "4i", 0.2366, 0, 0.7079], ["Se", "8j", 0.2363, 0.3338, 0.7101]], "relaxed_in": "r²SCAN+rVV10", "starting_structure": "a calculated one from the Alexandria database"}, "ground_state": {"method": "r²SCAN+rVV10", "program": "dft", "energy_above_hull_meV_per_atom": 5, "magnetic_order": "none"}, "notes_on_the_results": {"notes": ["By Löwdin's projections, Sb's valence shell holds 1.94 s and 2.38 p electrons, of which the p orbital along the axis of Vzz holds 0.80 electrons, and the two across it 0.79 each on average. These counts move charge from anions to cations, so they compare only between sites with like neighbours, and to about 0.03 electron. In our tests an imbalance of under 0.2 electron followed the gradient poorly. In a few test crystals an s electron was worth about −19 mm/s of shift, and a p electron +1."]}, "run_times": {"this_property": ["r²SCAN+rVV10 single point with electric field gradients (12 atoms, 5×5×5 k-mesh): 14 s on 16 vCPUs (Intel Xeon).", "r²SCAN+rVV10 single point (12 atoms, 5×5×5 k-mesh): 15 s on 16 vCPUs (Intel Xeon).", "Together these used 7.7 vCPU-minutes."]}}